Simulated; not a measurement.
{"formula": "Sc3Ru3AlGe2", "space_group": "P-62m", "property": "relaxed structure and formation energy", "method": {"name": "r²SCAN", "program": "dft", "known_error": "On alloys and other crystals with few anions or none in our tests, it missed measured formation enthalpies by 0.05 eV per atom and volumes by 1.5% on average. Its competing phases and elements may have used one too. Put on one zero, their energies agreed within 0.13 meV per atom in nine of ten, but about one magnetic run in fifty ended in another state."}, "notes": ["A learned potential took the relaxation's first steps, and DFT finished it. No distortion of lower symmetry was looked for, except any that an order of spins or orbitals brings, so the crystal may be unstable against one.", "The hull is built from a list of measured and predicted phases of these elements, in the same method. Most of those were relaxed by a learned potential and then loosely by DFT, which in a few left the potential's cell as it was.", "In our tests the cohesive energies of 22 transition metals missed by 0.4 eV per atom on average, and a compound carries its elements' errors in proportion.", "The states at the Fermi level are averaged over about 0.1 eV.", "Our list of phases has no other structure of this formula, so none was compared."], "structure": {"cell": {"a": 7.021, "c": 3.381}, "sites": [["Sc", "3f", 0.3966, 0, 0], ["Ru", "3g", 0.7405, 0, 0.5], ["Al", "1a", 0, 0, 0], ["Ge", "2d", "1/3", "2/3", 0.5]], "relaxed_in": "r²SCAN", "before_relaxation": {"source": "a guess, made by putting other elements into another crystal's structure, and relaxing or resizing it with learned potentials", "space_group": "P-62m", "cell": {"a": 7.021, "c": 3.365}, "sites": [["Sc", "3f", 0.4, 0, 0], ["Ru", "3g", 0.7405, 0, 0.5], ["Al", "1a", 0, 0, 0], ["Ge", "2d", "1/3", "2/3", 0.5]]}}, "values": {"formation_energy_eV_per_atom": -0.823, "energy_above_hull_meV_per_atom": 0, "cohesive_energy_eV_per_atom": 5.53, "band_gap_eV": 0.0, "states_at_fermi_level_per_eV_per_atom": 0.4, "unenhanced_sommerfeld_coefficient_mJ_per_K2_per_mol_of_atoms": 0.95, "density_g_per_cm3": 7.02, "volume_Å3_per_atom": 16.04, "magnetic_order": "none", "dimensions_of_bonding": 3, "is_polar": false, "nearest_neighbours_Å": {"Ru–Al": 2.49, "Ru–Ge": 2.64, "Sc–Ge": 2.74}, "neighbours": {"Sc": "4 Ge at 2.74 Å, 1 Al at 2.78 Å, 6 Ru (2 at 2.95 and 4 at 2.98 Å) and 2 Sc at 3.38 Å", "Ru": "2 Al at 2.49 Å, 2 Ge at 2.64 Å, 6 Sc (2 at 2.95 and 4 at 2.98 Å) and 2 Ru at 3.16 Å", "Al": "6 Ru at 2.49 Å and 3 Sc at 2.78 Å", "Ge": "3 Ru at 2.64 Å and 6 Sc at 2.74 Å"}, "shortest_distances_of_other_pairs_Å": {"Al–Al": 3.38, "Ge–Ge": 3.38}, "lowest_mixture_of_other_formulas": [{"formula": "ScRuGe", "space_group": "P-62m", "share_of_atoms": 0.512, "formation_energy_eV_per_atom": -0.849, "structure_is_from": "the Materials Project"}, {"formula": "Sc6Ru5Ge", "space_group": "Immm", "share_of_atoms": 0.213, "formation_energy_eV_per_atom": -0.658, "structure_is_from": "Alexandria"}, {"formula": "Ru2Al3", "space_group": "I4/mmm", "share_of_atoms": 0.185, "formation_energy_eV_per_atom": -0.766, "structure_is_from": "the Materials Project"}, {"formula": "Sc5Ge3", "space_group": "P6_3/mcm", "share_of_atoms": 0.09, "formation_energy_eV_per_atom": -0.919, "structure_is_from": "the Materials Project"}], "energy_above_that_mixture_meV_per_atom": -23}, "notes_on_the_results": {"notes": ["The formation energy is relative to hcp Sc (ferromagnetic in r²SCAN, unlike the real metal; the moments lower it by about 40 meV per atom), hcp Ru, fcc Al and diamond Ge.", "The relaxed crystal is itself among the listed phases, one built by analogy with a form of Sc₃Ru₃Ge₂Si.", "No lower state came from starting with parallel spins."]}, "run_times": {"relaxation_and_ground_state": ["The learned potential PET-MAD, first guess at the structure, which DFT may not use (9 atoms): 9 s on 4 vCPUs (AMD EPYC).", "r²SCAN single point, 5 runs (9 atoms): from 11 s (275 k-points, light settings) to 25 s (275 k-points, spin-polarised, light settings) on 4 vCPUs (AMD EPYC), summing to 1.7 min.", "r²SCAN relaxation (9 atoms, 297 k-points, 6 steps): 31 s on 4 vCPUs (AMD EPYC).", "r²SCAN single point with band energies (9 atoms, 432 k-points, bands at 158 k-points): 14 s on 16 vCPUs (AMD EPYC).", "Together these used 13 vCPU-minutes."]}}